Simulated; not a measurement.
{"formula": "Ba3Ir4Zn4", "space_group": "I-43m", "property": "electric field gradients and quadrupole couplings", "method": {"name": "r²SCAN", "program": "dft", "known_error": "These runs use's own PAW data, which differ from the ground state's."}, "notes": ["The gradients are for atoms at rest. Vzz is the tensor's principal value of largest size. A coupling is the size of eQVzz/h, for the isotope's tabulated quadrupole moment Q (Stone, IAEA, INDC(NDS)-0833, 2021).", "Spin–orbit coupling is left out, which can move the gradients at and beside Ir. In our tests it moved some heavy elements' by next to nothing, and Bi's in Bi₂Se₃ by over half."], "caution": "Some of these results are doubtful; see the notes after them.", "values": {"sites": {"Ba": {"Vzz_1e21_V_per_m2": -15.3, "asymmetry": 0.0, "isotope": "137Ba", "quadrupole_coupling_size_MHz": 87.1, "highest_NQR_line_MHz": 43.5}, "Ir": {"Vzz_1e21_V_per_m2": -26.9, "asymmetry": 0.0, "Vzz_axis": "along ⟨111⟩ (towards a neighbouring Zn)", "isotope": "191Ir", "quadrupole_coupling_size_MHz": 530, "highest_NQR_line_MHz": 265}, "Zn": {"Vzz_1e21_V_per_m2": -9.98, "asymmetry": 0.0, "isotope": "67Zn", "quadrupole_coupling_size_MHz": 29.4, "highest_NQR_line_MHz": 8.83}}}, "structure": {"cell": {"a": 7.902}, "sites": [["Ba", "6b", 0, 0.5, 0.5], ["Ir", "8c", 0.1206, 0.1206, 0.1206], ["Zn", "8c", 0.3041, 0.3041, 0.3041]], "relaxed_in": "r²SCAN", "starting_structure": "a calculated one from the Alexandria database"}, "ground_state": {"method": "r²SCAN", "program": "dft", "energy_above_hull_meV_per_atom": 36, "magnetic_order": "none"}, "notes_on_the_results": {"notes": ["Among the atoms of Ir, Vzz lies along 4 different directions.", "By Löwdin's projections in the DFT code, Ir's d orbitals hold 8.33 electrons, and dxy + dx²−y² − (dxz + dyz)/2 − dz² is +0.19, with z along the axis of Vzz. These counts move charge from anions to cations, so they compare only between sites with like neighbours, and to about 0.03 electron. A positive imbalance makes Vzz more positive, but uneven p orbitals, which aren't counted, often outweigh it.", "The gradient at Ir is less sure than the known error says.", "At Ba and Zn, a coarser mesh of k-points may change the gradient by up to a quarter, or by 0.04 × 10²¹ V/m² where it is small.", "The remaining notes are on the crystal's structure and ground state.", "The ground state's bands, in r²SCAN, touch or overlap only slightly, and that functional can close a real gap.", "Spin–orbit coupling takes the ground state's density of states at the Fermi level from 0.05 to 0.07 per eV per atom."]}, "run_times": {"this_property": ["r²SCAN single point with electric field gradients (11 atoms, 10×10×10 k-mesh): 45 s on 4 vCPUs (Intel Xeon).", "r²SCAN single point with electric field gradients on a coarser k-mesh as a check (11 atoms, 8×8×8 k-mesh): 21 s on 4 vCPUs (Intel Xeon).", "r²SCAN single point (11 atoms, 8×8×8 k-mesh): 33 s on 4 vCPUs (AMD EPYC).", "Together these used 6.6 vCPU-minutes."]}}